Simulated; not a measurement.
{"formula": "SbSBr", "space_group": "Pnma", "property": "phonon spectrum", "method": {"name": "harmonic phonons by finite displacements in r²SCAN+rVV10", "program": "The DFT code for the forces and phonopy 4.13 for the interpolation, with our own scripts for the force constants and sums", "known_error": "In our tests of r²SCAN on insulators without moments, the highest optical frequency at Γ, without any longitudinal shift, was typically 1.3% from the measured one (91 crystals) and the entropy at 298 K 1.2% (62), with nine in ten within about 6 and 4%, but one soft polar mode was 30% too low."}, "notes": ["The force constants are from frozen waves at 8 distinct wavevectors, on a superlattice that is at least 7 Å across.", "The LO–TO splitting is from Born charges and ε∞ found by perturbation theory with r²SCAN.", "The optical frequencies at Γ are without the shift of the longitudinal modes.", "The sums over the modes are given whether or not the crystal survives to each temperature, and leave out anharmonicity and thermal expansion.", "An instability between the calculated wavevectors could be missed, as could a weak one to a uniform strain.", "The Debye temperature is that of a Debye spectrum with the same mean frequency, and can lie far from the usual one, which rests on the sound waves.", "The dispersion's lines are in the reciprocal axes of the conventional cell, and run from Γ up to the wave that doubles the primitive cell. A point with * is interpolated, which is least sure for the lowest branches, and can make a real mode imaginary. At ζ = 0 the longitudinal modes have their shift for that direction. On a superlattice under 10 Å across, a low mode with * can be off by half or more, as one was in our test of HfVGe. Here the interpolation may well make the lowest modes too soft.", "A negative frequency is an imaginary one.", "Wavevectors q are in the reciprocal axes of the conventional cell.", "The values leave out spin–orbit coupling.", "The remaining notes are on the crystal's structure and ground state.", "The gap in r²SCAN+rVV10 is typically 20 to 30% too narrow, by our tests."], "caution": "Some of these results are doubtful; see the notes after them.", "structure": {"cell": {"a": 8.332, "b": 3.948, "c": 9.774}, "sites": [["Sb", "4c", 0.1199, 0.25, 0.1331], ["S", "4c", 0.339, 0.25, 0.4531], ["Br", "4c", 0.0129, 0.25, 0.6762]], "relaxed_in": "r²SCAN+rVV10", "starting_structure": "a measured one from the Crystallography Open Database"}, "values": {"has_imaginary_modes": false, "highest_frequency_cm-1": 333, "optical_frequencies_at_gamma_cm-1": [24, 34, 42, 45, 47, 50, 59, 61, 61, 78, 79, 83, 89, 93, 94, 121, 131, 135, 135, 147, 170, 196, 197, 230, 232, 256, 262, 264, 271, 321, 322, 325, 326], "highest_longitudinal_frequency_at_gamma_cm-1": 333, "frequencies_at_zone_boundary_cm-1": {"q = (1/2, 0, 0)": [19, 19, 32, 32, 44, 44, 45, 45, 50, 50, 55, 55, 81, 81, 89, 89, 91, 91, 123, 123, 142, 142, 158, 158, 197, 197, 231, 231, 259, 259, 268, 268, 321, 321, 330, 330], "q = (1/2, 0, 1/2)": [20, 20, 27, 27, 45, 45, 53, 53, 54, 54, 57, 57, 79, 79, 85, 85, 88, 88, 129, 129, 142, 142, 156, 156, 197, 197, 231, 231, 259, 259, 268, 268, 324, 324, 326, 326], "q = (0, 0, 1/2)": [20, 20, 28, 28, 40, 40, 45, 45, 56, 56, 65, 65, 77, 77, 88, 88, 89, 89, 122, 122, 147, 147, 163, 163, 197, 197, 231, 231, 258, 258, 275, 275, 324, 324, 330, 330], "q = (0, 1/2, 0)": [34, 34, 42, 42, 61, 61, 70, 70, 78, 78, 78, 78, 80, 80, 85, 85, 111, 111, 118, 118, 142, 142, 147, 147, 221, 221, 229, 229, 236, 236, 241, 241, 319, 319, 322, 322], "q = (0, 1/2, 1/2)": [36, 36, 44, 44, 64, 64, 73, 73, 77, 77, 78, 78, 80, 80, 88, 88, 108, 108, 116, 116, 137, 137, 151, 151, 224, 224, 229, 229, 237, 237, 238, 238, 319, 319, 322, 322], "q = (1/2, 1/2, 0)": [39, 39, 39, 39, 64, 64, 64, 64, 79, 79, 79, 79, 83, 83, 83, 83, 114, 114, 114, 114, 145, 145, 145, 145, 225, 225, 225, 225, 238, 238, 238, 238, 321, 321, 321, 321], "q = (1/2, 1/2, 1/2)": [41, 41, 41, 41, 66, 66, 66, 66, 78, 78, 78, 78, 84, 84, 84, 84, 112, 112, 112, 112, 145, 145, 145, 145, 226, 226, 226, 226, 238, 238, 238, 238, 320, 320, 320, 320]}, "dispersion_cm-1": {"(ζ, 0, 0)": {"ζ = 0": [0, 0, 0, 24, 35, 42, 46, 47, 50, 59, 61, 61, 78, 79, 83, 89, 94, 100, 121, 131, 135, 142, 147, 170, 196, 197, 230, 232, 256, 262, 264, 273, 321, 322, 326, 333], "ζ = 1/4*": [12, 17, 23, 25, 38, 42, 44, 49, 49, 54, 58, 60, 79, 82, 83, 90, 93, 96, 122, 126, 139, 142, 150, 166, 196, 197, 230, 231, 257, 262, 265, 272, 321, 322, 327, 333], "ζ = 1/2": [19, 19, 32, 32, 44, 44, 45, 45, 50, 50, 55, 55, 81, 81, 89, 89, 91, 91, 123, 123, 142, 142, 158, 158, 197, 197, 231, 231, 259, 259, 268, 268, 321, 321, 330, 330]}, "(0, ζ, 0)": {"ζ = 0": [0, 0, 0, 24, 42, 45, 47, 50, 59, 61, 61, 78, 79, 83, 89, 93, 94, 121, 131, 135, 135, 137, 147, 170, 196, 230, 232, 256, 262, 263, 264, 271, 321, 322, 325, 326], "ζ = 1/4*": [-16, 39, 44, 46, 49, 66, 71, 73, 77, 82, 84, 85, 89, 94, 95, 106, 115, 116, 119, 124, 133, 133, 136, 139, 218, 226, 226, 243, 246, 250, 253, 256, 319, 320, 321, 324], "ζ = 1/2": [34, 34, 42, 42, 61, 61, 70, 70, 78, 78, 78, 78, 80, 80, 85, 85, 111, 111, 118, 118, 142, 142, 147, 147, 221, 221, 229, 229, 236, 236, 241, 241, 319, 319, 322, 322]}, "(0, 0, ζ)": {"ζ = 0": [0, 0, 0, 24, 35, 42, 45, 47, 50, 59, 61, 70, 78, 79, 83, 89, 93, 94, 121, 135, 135, 147, 157, 170, 196, 197, 230, 232, 256, 264, 271, 277, 322, 325, 326, 333], "ζ = 1/4*": [14, 15, 21, 23, 40, 42, 43, 45, 50, 61, 61, 69, 78, 78, 85, 88, 91, 92, 121, 127, 143, 147, 158, 168, 196, 197, 230, 231, 257, 262, 272, 277, 322, 325, 327, 332], "ζ = 1/2": [20, 20, 28, 28, 40, 40, 45, 45, 56, 56, 65, 65, 77, 77, 88, 88, 89, 89, 122, 122, 147, 147, 163, 163, 197, 197, 231, 231, 258, 258, 275, 275, 324, 324, 330, 330]}}, "density_of_states": {"bin_width_cm-1": 20, "percent_of_modes": [1, 6, 9, 15, 14, 6, 9, 5, 0, 0, 2, 11, 7, 2, 0, 3, 8]}, "mean_frequency_cm-1": 146, "mean_frequency_by_element_cm-1": {"Sb": 103, "S": 244, "Br": 91}, "debye_temperature_of_the_mean_frequency_K": 280, "widest_gap_cm-1": 41, "branch_groups": [{"branches": 24, "range_cm-1": [0, 170], "kinetic_energy_percent": {"Br": 49, "Sb": 45}}, {"branches": 8, "range_cm-1": [196, 277], "kinetic_energy_percent": {"S": 89}}, {"branches": 4, "range_cm-1": [318, 333], "kinetic_energy_percent": {"S": 86, "Sb": 13}}], "zero_point_energy_meV_per_atom": 27.1, "vibrational_free_energy_meV_per_atom": {"50 K": 26, "100 K": 19, "200 K": -6, "298 K": -43, "600 K": -198, "1000 K": -463}, "vibrational_entropy_J_per_K_mol_atoms": {"50 K": 7.5, "100 K": 17.2, "200 K": 31.0, "298 K": 40.2, "600 K": 57.1, "1000 K": 69.8}, "isochoric_heat_capacity_J_per_K_mol_atoms": {"50 K": 10.6, "100 K": 17.3, "200 K": 22.2, "298 K": 23.6, "600 K": 24.6, "1000 K": 24.8}, "isochoric_specific_heat_at_298_K_J_per_g_K": 0.303, "mean_on_site_force_constant_N_per_m": {"Sb": 114, "S": 122, "Br": 44}, "rms_displacement_along_one_axis_at_298_K_Å": null, "rms_displacement_along_one_axis_at_0_K_Å": null, "rms_displacement_by_axis_at_298_K_Å": null}, "ground_state": {"method": "r²SCAN+rVV10", "program": "dft", "energy_above_hull_meV_per_atom": 0, "magnetic_order": "none"}, "notes_on_the_results": {"notes": ["No mode is imaginary at the wavevectors that were calculated. Between them the interpolation dips to 24i cm⁻¹ in a few modes, which is probably its own error. Calculated directly at q = (0, 1/5, 0), where it gave 22i, the lowest mode is 27 cm⁻¹.", "The zone's boundary is listed only where a wave doubles the cell. The softest mode there has 85% of its kinetic energy on Sb, and moves the atoms mostly along b. Sb moves furthest.", "The displacements are unsettled and may be far off, and the sums at 50 to 200 K are less sure than the rest, since they rest on the longest waves, which the interpolation makes too soft."]}, "run_times": {"this_property": ["r²SCAN+rVV10 single point, 2 runs (12 atoms): 16 s (64 k-points) and 17 s (90 k-points) on 4 vCPUs (AMD EPYC).", "r²SCAN+rVV10 single point, 55 runs: from 8 s (12 atoms, 64 k-points) to 55 s (60 atoms, 18 k-points) on 16 vCPUs (AMD EPYC), summing to 15 min.", "r²SCAN DFPT permittivity and Born charges with their ground state (12 atoms, 60 k-points, further k-points of its own for the field's response): 17 s on 16 vCPUs (Intel Xeon).", "phonopy, phonon spectrum and thermal properties from given force constants (12 atoms): 3 s on 4 vCPUs (AMD EPYC).", "phonopy, phonon density of states from given force constants (12 atoms): 2 s on 4 vCPUs (AMD EPYC).", "phonopy, phonon dispersion from given force constants (12 atoms): 2 s on 4 vCPUs (AMD EPYC).", "Together these used 4.2 vCPU-hours."]}}